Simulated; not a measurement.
{"formula": "AgCdInF6", "space_group": "P4_2nm", "property": "effective masses", "method": {"name": "r²SCAN without spin–orbit coupling or phonons, as the bare bands' conductivity masses, averaged over each edge's carriers at 300 K", "program": "The DFT code and BoltzTraP2 26.3.1"}, "notes": ["A carrier's mass is the harmonic mean over directions.", "The distance to the next band is the least at one k-point, among the states within 0.1 eV of the edge.", "Spin–orbit coupling on its heavy atoms can change the masses markedly.", "Spin–orbit coupling splits a degenerate valence top, and can make the holes' density-of-states mass lighter.", "Values are capped at 50 mₑ. A heavier mass is only rough, and the interpolation's noise can make it far too light.", "The remaining notes are on the crystal's structure and ground state.", "r²SCAN puts Cu's and Ag's filled d levels too high, so such a compound's gap is typically 1 to 2 eV too narrow, and can close."], "caution": "Some of these results are doubtful; see the notes after them.", "structure": {"cell": {"a": 5.184, "c": 10.43}, "sites": [["Ag", "2a", 0, 0, 0], ["Cd", "2a", 0, 0, 0.3309], ["In", "2a", 0, 0, 0.666], ["F", "4c", 0.1778, 0.1778, 0.5085], ["F", "4c", 0.1997, 0.1997, 0.8084], ["F", "4c", 0.217, 0.217, 0.1795]], "relaxed_in": "r²SCAN", "starting_structure": "a calculated one from the Alexandria database"}, "values": {"electron_mass_mₑ": 0.47, "electron_masses_by_direction_mₑ": {"in the ab plane": 0.48, "along c": 0.45}, "electron_density_of_states_mass_mₑ": 0.46, "effective_density_of_conduction_states_at_300_K_per_cm3": 7.9e+18, "conduction_bottom_at": "Γ", "distance_to_the_next_conduction_band_eV": 1.6, "hole_mass_mₑ": 4.9, "hole_masses_by_direction_mₑ": {"in the ab plane": 3.3, "along c": "over 50"}, "hole_density_of_states_mass_mₑ": 21, "effective_density_of_valence_states_at_300_K_per_cm3": 2.5e+21, "valence_top_at": "R", "distance_to_the_next_valence_band_eV": 0.0}, "ground_state": {"method": "r²SCAN", "program": "dft", "energy_above_hull_meV_per_atom": 33, "magnetic_order": "none"}, "notes_on_the_results": {"notes": ["Holes, whose edge lies at R: 3.26 mₑ in the ab plane and 990 along c, with a harmonic mean of 4.88. Their density-of-states mass, with all bands and valleys, is 21.4 mₑ. Two bands meet at the edge, to within 5 meV.", "The gap of these bands, 1.48 eV, is well under HSE06's with spin–orbit coupling, 2.93, so their edges may be other states than the real ones, or have other shapes."], "on_the_method": {"known_error": "We have no test on bands as narrow as its holes', whose masses depend strongly on the functional, and whose real carriers often hop as small polarons."}}, "run_times": {"this_property": ["r²SCAN single point with band energies, 3 runs (18 atoms, 75 k-points): from 22 s (bands at 1 k-point) to 34 s (bands at 12 k-points) on 4 vCPUs (Intel Xeon), summing to 90 s.", "r²SCAN single point with band energies, 4 runs (18 atoms, 75 k-points): from 15 s to 96 s (both of those: bands at 320 k-points) on 16 vCPUs, summing to 3.3 min.", "BoltzTraP2, band interpolation and Boltzmann transport (18 atoms, 5 bands, 423 irreducible k-points): 10 s on 4 vCPUs (Intel Xeon).", "Together these used 60 vCPU-minutes."]}}